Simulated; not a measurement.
{"formula": "LaAuTe", "space_group": "P4/nmm", "property": "plasma frequency and Fermi velocity", "method": {"name": "r²SCAN+rVV10", "program": "The DFT code and BoltzTraP2 26.3.1", "known_error": "In our tests on 28 metals, its plasma frequencies missed the measured ones by 13% in the median and were mostly too high, most of all in the magnets Fe and FeSn, at 1.7 and 2.6 times the measured."}, "notes": ["BoltzTraP2 interpolated the bands from 14400 irreducible k-points. The sums over the Fermi surface are at 300 K, without spin–orbit coupling. The plasma frequency is Drude's, unscreened. All electrons are taken to have one mean free path λ, which isn't calculated. Correlations that make electrons heavier are left out."], "caution": "Some of these results are doubtful; see the notes after them.", "values": {"plasma_frequency_eV": 0.52, "rms_fermi_velocity_1e5_m_per_s": 2.83, "resistivity_times_mean_free_path_1e-16_ohm_m2": 568, "lowest_plasma_frequency_eV": 0.32, "highest_plasma_frequency_eV": 0.6, "resistivity_times_mean_free_path_along_best_axis_1e-16_ohm_m2": 471, "resistivity_times_mean_free_path_along_worst_axis_1e-16_ohm_m2": 967}, "structure": {"origin_choice": 2, "cell": {"a": 4.477, "c": 8.61}, "sites": [["La", "2c", 0.25, 0.25, 0.2576], ["Au", "2a", 0.75, 0.25, 0], ["Te", "2c", 0.25, 0.25, 0.6462]], "relaxed_in": "r²SCAN+rVV10", "starting_structure": "a calculated one from the Alexandria database"}, "ground_state": {"method": "r²SCAN+rVV10", "program": "dft", "energy_above_hull_meV_per_atom": 72, "magnetic_order": "none"}, "notes_on_the_results": {"notes": ["The plasma frequency is 0.60 eV in the ab plane and 0.32 along c, with a root mean square of 0.52. On their own k-mesh, these sums have 0.038 states per eV and atom at the Fermi level.", "The resistivity times λ is 471 × 10⁻¹⁶ Ω m² in the ab plane and 967 along c, with a harmonic mean of 568.", "These figures aren't quite converged: between the two densest k-meshes that were used, the lowest, the middle and the highest plasma frequency differ by 0.00, 0.03 and 0.03 eV, and their root mean square by 4%.", "In this method it has few carriers, whose number rests on a slight overlap of the bands, so these figures are only rough.", "The remaining notes are on the crystal's structure and ground state.", "The ground state's bands, in r²SCAN+rVV10, touch or overlap only slightly, and that functional can close a real gap."]}, "run_times": {"this_property": ["r²SCAN+rVV10 single point with band energies (6 atoms, 294 k-points, bands at 56 k-points): 15 s on 4 vCPUs (AMD EPYC).", "r²SCAN+rVV10 single point with band energies, 22 runs (6 atoms, 294 k-points): from 7 s (bands at 126 k-points) to 44 s (bands at 1,771 k-points) on 16 vCPUs, summing to 7.8 min.", "BoltzTraP2, band interpolation and Boltzmann transport, 5 runs (6 atoms, 4 bands): from 2 s (288 irreducible k-points) to 25 s (1,920 irreducible k-points) on 4 vCPUs (AMD EPYC), summing to 38 s.", "BoltzTraP2, band interpolation and Boltzmann transport, 2 runs (6 atoms, 4 bands): 3.6 min (5,313 irreducible k-points) and 21 min (14,400 irreducible k-points) on 32 vCPUs.", "Together these used 15 vCPU-hours."]}}